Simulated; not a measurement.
{"formula": "YCo3O6", "space_group": "C2/m", "property": "self-trapping of a carrier as a small polaron", "of": {"carrier": "electron"}, "method": {"name": "r²SCAN supercell at one k-point, searched from several distortions in PBEsol, with the carrier's self-interaction avoided by taking its energy from an orbital of the distorted, neutral cell and its forces from a run with a twentieth of it, and corrected for the cell's size", "program": "VASP 6.6.1, with our DFT code for the permittivities, and pydefect 0.10.1 for the correction", "known_error": "In 34 cases in oxides and halides, of which only three were free holes, it agreed with measurement on whether a carrier traps itself."}, "notes": ["The remaining notes are on the crystal's structure and ground state.", "The gap in r²SCAN is typically 20 to 30% too narrow, by our tests."], "caution": "Some of these results are doubtful; see the notes after them.", "structure": {"cell": {"a": 4.881, "b": 8.448, "c": 5.452, "beta": 107.28}, "sites": [["Y", "2a", 0, 0, 0], ["Co", "2d", 0, 0.5, 0.5], ["Co", "4h", 0, 0.1682, 0.5], ["O", "4i", 0.2277, 0, 0.6907], ["O", "8j", 0.2319, 0.3345, 0.6928]], "relaxed_in": "r²SCAN", "starting_structure": "a guess, made by putting other elements into another crystal's structure, and relaxing or resizing it with learned potentials"}, "values": {"trapping_energy_eV": null}, "ground_state": {"method": "r²SCAN", "program": "our DFT code", "energy_above_hull_meV_per_atom": 5, "magnetic_order": "none"}, "notes_on_the_results": {"notes": ["The supercell has 80 atoms, and its images lie 9.8 Å apart. In that cell, at one mean-value k-point, away from Γ, VASP relaxed three starting distortions with PBEsol, and then with r²SCAN the lowest that stayed localised. In r²SCAN, at that k-point, the undistorted cell's lowest empty orbital is 76% on Co, 18% on O and 6% on Y, counting only what lies within spheres about the atoms, which would miss much of it if it is s-like. The electron's level is the energy of the lowest empty orbital of the distorted, neutral cell.", "Self-trapping energy: not settled, since an electron can make low-spin Co high-spin, which this method can't follow. In LiCoO₂, it binds one by only 0.3 eV, where HSE06 gives 1.35 (Hoang and Johannes, 2014).", "In the lowest state whose relaxation finished in r²SCAN, the electron traps itself and gains 0.23 eV over a free one at the conduction-band bottom, and its level lies 0.86 eV below that edge. These numbers, and the structure below, are only for information and may be wrong.", "70% of its orbital is on one Co, with 15% in all on two O nearby. The Co's 6 bonds to O, of 1.91 Å, lengthen by between 0.02 and 0.15 Å.", "These energies already include pydefect's correction for the cell's small size, mostly for the ions' polarisation beyond it. It lowers the electron's energy by 0.16 eV and deepens its level by 0.32 eV, but those parts depend on the supercell. The correction uses a high-frequency permittivity of 4.5 to 6.8 by axis, and a static permittivity of 11.2 to 11.6 by axis."]}, "run_times": {"this_property": ["Our DFT code, r²SCAN single point (10 atoms, 100 k-points): 6 s on 4 vCPUs (Intel Xeon).", "Our DFT code, r²SCAN DFPT Γ-point phonons, permittivity and Born charges with their ground state (10 atoms, 180 k-points, further k-points of its own for the field's response): 33 s on 16 vCPUs (Intel Xeon).", "pydefect, finite-size charge corrections, 4 runs: 2 to 5 s each on 4 vCPUs (AMD EPYC), summing to 14 s."]}}